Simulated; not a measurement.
{"material": "amorphous Al₇₉Si₂₁ oxynitride with 16% N", "family": "amorphous high-κ oxides", "design": {"base": "Al", "second": "Si", "second_percent": 21, "third": null, "third_percent": 0, "fourth": null, "fourth_percent": 0, "nitrogen": 16}, "nominal_atomic_percent": {"Al": 31.78, "N": 9.56, "O": 50.21, "Si": 8.45}, "method": "One cell of this glass, which learned potentials quenched from the melt and DFT then relaxed. One cell's values scatter about the glass's. Springs kept the hot anions from pairing. So fast a quench leaves more disorder than a real glass has, and the composition may really crystallise or unmix. VASP then calculated the cells in r²SCAN+rVV10 at one k-point, without spin. A cell counts as relaxed if no force is over 0.15 eV/Å. A learned potential proposes how the ions follow a strain or a field, and directions in which it slides are pinned. That can leave one cell's modulus a fifth too high. The moduli are Voigt's averages, an upper bound. Neighbours are counted within 1.32 times the cation's usual distance to its three nearest anions, and their means are over the cations. The mean bond length averages each kind of bond's median. The formation energy is from the elements' crystals and molecules, whose runs had their own cutoff and k-meshes, with no correction. The electrons' responses are plain r²SCAN's. The spectrum is of independent electrons on a finer mesh, with the empty bands raised by HSE06's shift. Tauc's line is fitted where α is 30,000 to 200,000 per cm, and no gap is given where it ends well below the cells' lowest transitions. The index is at 633 nm, from ε∞ in a finite field, with that spectrum's dispersion.", "check_against_measurements": {"summary": "Against measurements on dense films and bulk glasses of oxides and oxynitrides, this method's mean error, and its root-mean-square error in a change, were: density 1% low and 5% (45 cases); Young's modulus 18% low and 21% (29 cases); index 1% high and 3% (34 cases); dielectric constant κ 3% low and 37% (76 cases); Tauc gap 13% low and 23% (31 cases, and 1 with no value). Over amorphous materials of all sorts, they were 1% high and 2% for 50 bond lengths, and 1% high and 13% for 53 coordination numbers. No formation energy or thermal conductivity was compared.", "properties": {"density": {"bar": "met", "least_change_taken_as_resolved": "12%"}, "Young's modulus": {"bar": "missed, with an error in a change of 21% (23% among films), against a bar of 11% and 64% for predicting no change", "least_change_taken_as_resolved": "26%"}, "refractive index": {"bar": "missed, with an error in a change of 4.1% among films, against a bar of 3.5% and 19% for predicting no change", "least_change_taken_as_resolved": "7%"}, "dielectric constant κ": {"bar": "missed, with an error in a change of 37% (45% among films), against a bar of 15% and 90% for predicting no change", "least_change_taken_as_resolved": "57%"}, "Tauc gap": {"bar": "missed, with an error in a change of 23%, against a bar of 9% and 39% for predicting no change", "least_change_taken_as_resolved": "26%"}, "mean bond length": {"bar": "missed, with an error in a change of 2.7% among films, against a bar of 2% and 22% for predicting no change", "least_change_taken_as_resolved": "4%"}, "mean coordination number": {"bar": "missed, with an error in a change of 13% (15% among films), against a bar of 10% and 69% for predicting no change", "least_change_taken_as_resolved": "17%"}}}, "atoms_in_the_cell": {"Al": 32, "N": 10, "O": 51, "Si": 9}, "density_g_per_cm3": 3.105, "youngs_modulus_gpa": 178.831, "mean_coordination": 4.463, "mean_bond_length_angstrom": 1.797, "formation_energy_ev_per_atom": -2.83, "static_dielectric_constant": 8.285, "refractive_index": 1.725, "tauc_gap_ev": 5.546, "bulk_modulus_gpa": 132.478, "shear_modulus_gpa": 70.129, "electronic_dielectric_constant": 2.924, "hse06_gap_between_levels_at_gamma_ev": 5.14, "failures": [], "structure_from_the_learned_potential": {"cubic_cell_side_angstrom": 10.354, "positions_angstrom": {"Al": [[10.316, 5.106, 8.19], [2.407, 6.525, 6.257], [7.696, 7.06, 1.81], [3.716, 8.697, 8.236], [6.918, 2.101, 9.179], [4.979, 0.879, 1.844], [3.943, 1.535, 9.38], [5.529, 3.301, 7.164], [5.064, 3.703, 2.384], [4.294, 0.565, 6.533], [6.178, 9.593, 0.114], [7.978, 5.921, 6.912], [7.448, 1.266, 5.993], [2.257, 6.138, 9.03], [10.267, 2.642, 2.765], [2.224, 3.638, 0.641], [6.933, 9.411, 3.436], [3.961, 8.922, 4.806], [1.654, 7.995, 3.724], [1.114, 1.167, 0.107], [6.294, 8.607, 6.272], [5.258, 5.876, 7.082], [0.204, 0.414, 4.358], [7.676, 2.0, 3.317], [9.149, 7.184, 4.322], [4.053, 4.582, 4.735], [9.777, 9.047, 2.002], [4.856, 4.269, 10.086], [1.172, 5.109, 3.726], [0.275, 6.028, 1.225], [7.927, 4.131, 0.969], [8.934, 7.543, 9.584]], "N": [[10.253, 7.799, 0.621], [7.997, 5.689, 4.751], [0.38, 6.707, 3.544], [2.35, 7.974, 9.211], [8.229, 3.164, 9.826], [7.232, 7.776, 0.144], [3.477, 0.372, 4.976], [9.229, 9.056, 8.516], [5.256, 2.806, 8.92], [8.393, 8.33, 3.028]], "O": [[0.812, 2.422, 1.267], [8.544, 3.232, 2.342], [7.531, 9.832, 6.601], [4.708, 7.174, 0.872], [0.209, 3.374, 8.25], [9.369, 4.755, 6.546], [5.151, 6.173, 5.186], [3.956, 3.219, 1.087], [7.304, 0.368, 9.57], [9.962, 10.333, 5.958], [2.416, 5.313, 4.953], [3.599, 0.31, 8.136], [1.521, 9.921, 0.579], [9.13, 7.802, 6.023], [2.367, 2.16, 9.764], [2.357, 8.078, 5.395], [9.37, 1.183, 3.316], [6.651, 7.139, 7.077], [7.156, 0.591, 4.314], [8.78, 5.689, 1.307], [9.102, 10.193, 0.864], [8.029, 2.808, 5.045], [3.634, 3.033, 3.892], [1.304, 4.682, 1.994], [2.184, 7.245, 1.419], [5.806, 8.7, 4.579], [6.089, 9.794, 1.931], [6.364, 6.573, 2.808], [6.159, 4.431, 1.031], [8.127, 1.932, 7.633], [10.017, 1.141, 9.273], [5.811, 4.217, 3.947], [6.679, 4.636, 7.056], [3.888, 5.432, 2.727], [3.377, 0.871, 2.426], [4.243, 4.261, 6.525], [0.679, 9.411, 3.304], [3.155, 4.868, 9.874], [3.749, 6.83, 7.412], [3.479, 8.067, 3.241], [1.339, 1.734, 3.965], [0.716, 5.473, 9.881], [1.351, 5.908, 7.478], [5.504, 5.787, 9.113], [4.896, 0.544, 0.124], [10.242, 3.923, 4.177], [5.726, 1.656, 6.475], [6.068, 2.125, 2.429], [5.25, 8.556, 9.201], [4.645, 9.109, 6.648], [8.884, 6.181, 8.471]], "Si": [[8.89, 4.215, 5.095], [5.722, 7.145, 9.956], [3.701, 6.89, 2.082], [9.112, 9.234, 6.815], [1.525, 8.346, 0.237], [2.983, 1.52, 3.844], [9.298, 2.572, 8.69], [8.925, 10.281, 9.634], [6.378, 5.736, 4.159]]}}, "structure_relaxed_by_dft": {"cubic_cell_side_angstrom": 10.348, "positions_angstrom": {"Al": [[10.311, 5.112, 8.183], [2.412, 6.52, 6.246], [7.688, 7.053, 1.815], [3.706, 8.697, 8.238], [6.907, 2.095, 9.186], [4.985, 0.867, 1.845], [3.939, 1.54, 9.384], [5.535, 3.298, 7.154], [5.045, 3.7, 2.387], [4.269, 0.571, 6.542], [6.174, 9.58, 0.108], [7.976, 5.928, 6.909], [7.434, 1.267, 5.994], [2.267, 6.145, 9.009], [10.258, 2.623, 2.766], [2.219, 3.648, 0.632], [6.932, 9.4, 3.436], [3.967, 8.915, 4.811], [1.669, 7.984, 3.696], [1.11, 1.185, 0.092], [6.288, 8.612, 6.282], [5.255, 5.87, 7.082], [0.222, 0.407, 4.358], [7.668, 1.99, 3.321], [9.153, 7.176, 4.325], [4.051, 4.568, 4.736], [9.773, 9.059, 2.006], [4.854, 4.272, 10.084], [1.18, 5.091, 3.719], [0.276, 6.027, 1.231], [7.918, 4.123, 0.976], [8.936, 7.536, 9.585]], "N": [[10.246, 7.799, 0.631], [7.988, 5.684, 4.734], [0.385, 6.695, 3.542], [2.34, 7.98, 9.212], [8.218, 3.162, 9.828], [7.232, 7.767, 0.141], [3.46, 0.368, 4.978], [9.239, 9.049, 8.515], [5.25, 2.81, 8.914], [8.395, 8.321, 3.031]], "O": [[0.803, 2.429, 1.262], [8.536, 3.222, 2.35], [7.535, 9.829, 6.602], [4.704, 7.157, 0.856], [0.2, 3.382, 8.246], [9.37, 4.766, 6.533], [5.138, 6.17, 5.188], [3.951, 3.22, 1.079], [7.294, 0.359, 9.55], [9.979, 10.308, 5.956], [2.418, 5.302, 4.949], [3.589, 0.308, 8.148], [1.508, 9.934, 0.577], [9.114, 7.781, 6.031], [2.362, 2.178, 9.745], [2.363, 8.062, 5.376], [9.365, 1.161, 3.318], [6.642, 7.136, 7.075], [7.15, 0.585, 4.316], [8.772, 5.684, 1.317], [9.076, 10.183, 0.866], [8.023, 2.804, 5.043], [3.639, 3.027, 3.87], [1.316, 4.69, 1.982], [2.184, 7.268, 1.446], [5.811, 8.693, 4.587], [6.094, 9.778, 1.926], [6.347, 6.586, 2.806], [6.152, 4.434, 1.034], [8.111, 1.937, 7.627], [10.006, 1.147, 9.269], [5.802, 4.22, 3.944], [6.681, 4.635, 7.041], [3.89, 5.422, 2.725], [3.379, 0.854, 2.416], [4.242, 4.256, 6.526], [0.692, 9.405, 3.292], [3.158, 4.879, 9.863], [3.741, 6.817, 7.422], [3.508, 8.064, 3.241], [1.34, 1.737, 3.947], [0.717, 5.482, 9.872], [1.346, 5.92, 7.464], [5.503, 5.776, 9.097], [4.902, 0.549, 0.124], [10.235, 3.915, 4.166], [5.711, 1.649, 6.469], [6.06, 2.122, 2.435], [5.248, 8.55, 9.191], [4.633, 9.107, 6.647], [8.875, 6.178, 8.471]], "Si": [[8.883, 4.216, 5.086], [5.727, 7.136, 9.941], [3.714, 6.887, 2.081], [9.113, 9.223, 6.819], [1.52, 8.353, 0.246], [2.986, 1.508, 3.837], [9.281, 2.58, 8.683], [8.919, 10.275, 9.626], [6.367, 5.741, 4.155]]}}, "run_times": ["melt and quench on the learned potential PET-MAD-S 1.6 (with VASP's single points, to correct its pressure), 6 runs (97 to 102 atoms): 3,759 to 4,085 s each on 4 vCPUs (AMD EPYC, Intel Xeon).", "r²SCAN+rVV10 relaxation in VASP, 6 runs (97 to 102 atoms): 214 to 368 s each on 16 vCPUs (AMD EPYC, Intel Xeon).", "r²SCAN response to a field in VASP, 4 runs (97 to 102 atoms): 371 to 1,030 s each on 16 vCPUs (AMD EPYC, Intel Xeon).", "r²SCAN+rVV10 force constants in VASP, 4 runs (97 to 102 atoms): 340 to 580 s each on 16 vCPUs (AMD EPYC, Intel Xeon).", "r²SCAN+rVV10 elastic constants in VASP, 6 runs (97 to 102 atoms): 626 to 794 s each on 16 vCPUs (AMD EPYC, Intel Xeon).", "HSE06 levels in VASP, 4 runs (97 to 102 atoms): 70 to 132 s each on 16 vCPUs (AMD EPYC, Intel Xeon).", "r²SCAN optical spectrum in VASP, 4 runs (97 to 102 atoms): 343 to 543 s each on 16 vCPUs (AMD EPYC, Intel Xeon)."]}